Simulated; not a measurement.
{"formula": "Ba5BiSbO2", "space_group": "P4/mmm", "property": "Bader charges", "method": {"name": "r²SCAN+rVV10, with Bader's analysis of the density", "program": "our DFT code", "known_error": "In our tests on over 100 crystals, our DFT code's and VASP's mean charges of an element differed by 0.01 e in the median, and by about 0.3 e at most, in perchlorates, where our DFT code's match a calculation with all the electrons."}, "notes": ["A Bader charge is not an oxidation state: in a salt it's usually smaller, and in an alloy it also counts how the atoms share the space.", "Our own script averages the atoms' charges, and gives any maximum of the density on a bond between two like atoms of a non-metal or metalloid to those atoms.", "The values leave out spin–orbit coupling.", "The remaining notes are on the crystal's structure and ground state.", "The ground state's two gaps alone don't show whether spin–orbit coupling has inverted the bands.", "Without spin–orbit coupling, the gap in r²SCAN+rVV10 of a compound of Pb, Bi or Po can be far wider than the real one, as it is in PbTe and Bi₂Te₃.", "With spin–orbit coupling a gap in r²SCAN+rVV10 is usually too narrow, unless the bands are inverted, so it needn't be nearer the real one than the gap without."], "structure": {"cell": {"a": 5.344, "c": 10.566}, "sites": [["Ba", "1a", 0, 0, 0], ["Ba", "4i", 0, 0.5, 0.2788], ["Bi", "1d", 0.5, 0.5, 0.5], ["Sb", "1c", 0.5, 0.5, 0], ["O", "2g", 0, 0, 0.2408]], "relaxed_in": "r²SCAN+rVV10", "starting_structure": "a calculated one from the Alexandria database"}, "values": {"mean_charges_e": {"Ba": 1.34, "Bi": -1.81, "Sb": -1.92, "O": -1.48}, "mean_basin_volumes_Å3": {"Ba": 28.8, "Bi": 60.1, "Sb": 59.2, "O": 19.3}}, "ground_state": {"method": "r²SCAN+rVV10", "program": "our DFT code", "energy_above_hull_meV_per_atom": 54, "magnetic_order": "none"}, "run_times": {"this_property": ["Our DFT code, r²SCAN+rVV10 single point with Bader charges (9 atoms, 128 k-points): 18 s on 4 vCPUs (AMD EPYC)."]}}